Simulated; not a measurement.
{"formula": "AgMoO2(PO4)", "space_group": "P2_1/c", "property": "point defect", "of": {"defect": "O vacancy", "site": ["O", "4e", 0.0373, 0.1644, 0.7556]}, "method": {"name": "DD-RSH-CAM supercell at one k-point, with the atoms held where r²SCAN left them after a search in PBEsol, and corrected for its size", "program": "VASP 6.6.1, with our DFT code for the band gap and the permittivities, and pydefect 0.10.1 for the correction", "known_error": "Seven anion vacancies' levels were 0.2 eV from measured ones on average."}, "notes": ["Only the nearest neighbours are listed, so longer bonds may be left out.", "The remaining notes are on the crystal's structure and ground state.", "r²SCAN puts Cu's and Ag's filled d levels too high, so such a compound's gap is typically 0.8 to 1.5 eV too narrow, and can close."], "caution": "Some of these results are doubtful; see the notes after them.", "structure": {"cell": {"a": 6.346, "b": 11.924, "c": 13.408, "beta": 115.66}, "sites": [["Ag", "4e", 0.0829, 0.213, 0.1255], ["Ag", "4e", 0.3725, 0.7019, 0.8587], ["Mo", "4e", 0.1438, 0.1014, 0.8851], ["Mo", "4e", 0.3759, 0.6019, 0.1311], ["P", "4e", 0.1897, 0.1129, 0.4356], ["P", "4e", 0.3663, 0.5414, 0.6233], ["O", "4e", 0.0373, 0.1644, 0.7556], ["O", "4e", 0.0626, 0.5683, 0.1208], ["O", "4e", 0.1072, 0.9613, 0.8581], ["O", "4e", 0.1492, 0.6164, 0.5959], ["O", "4e", 0.1957, 0.2374, 0.4656], ["O", "4e", 0.2741, 0.6752, 0.0078], ["O", "4e", 0.2918, 0.0704, 0.0624], ["O", "4e", 0.2955, 0.096, 0.3526], ["O", "4e", 0.3342, 0.0509, 0.5429], ["O", "4e", 0.444, 0.7037, 0.2316], ["O", "4e", 0.4765, 0.1083, 0.9174], ["O", "4e", 0.4961, 0.5248, 0.7476]], "relaxed_in": "r²SCAN", "starting_structure": "a calculated one from the Materials Project"}, "values": {"host_band_gap_eV": 4.83, "stable_charges": null, "transition_levels": [{"charges": "+2/+1", "above_valence_band_eV": 1.9, "below_conduction_band_eV": 2.92}, {"charges": "+1/-1", "above_valence_band_eV": null, "below_conduction_band_eV": null}]}, "ground_state": {"method": "r²SCAN", "program": "our DFT code", "energy_above_hull_meV_per_atom": 0, "magnetic_order": "none"}, "notes_on_the_results": {"notes": ["Charges from +2 to −2 were calculated, in a supercell of 144 atoms whose images lie 12.7 Å apart. There, at one mean-value k-point, away from Γ, VASP relaxed eleven defect structures with PBEsol, and then, with r²SCAN, the best at each charge that the defect held. A relaxation stops, often at its first step in the second functional, once it is predicted to gain under 4 meV more in the first or 8 meV in the second, and that gain is counted. One that runs out of steps may have up to 50 meV left. The size correction (after Kumagai and Oba) uses a static permittivity of 12.9 to 18.3 by axis. Of three sites it is on the one that is lowest at a charge of +2, by 0.15 and 0.22 eV in PBEsol. Its other charges were started only there, and on another site its levels may differ. Of the twelve sites that O has, only three were calculated.", "VASP then ran DD-RSH-CAM on five of the defect's structures and on the perfect cell, with the atoms held. Those are the states that were stable in r²SCAN or might become so, and the hybrid hasn't tested any other charge. The valence-band top is the perfect cell's highest level, moved by r²SCAN's step from its k-point to the true top, and the gap of 4.8 eV is DD-RSH-CAM's by our DFT code. DD-RSH-CAM's share of exact exchange falls from 100% at short range to 23% at long range, which is the inverse of the crystal's electronic permittivity, and is half way between at 0.4 Å. Where a band edge is made of d levels whose shell isn't full, DD-RSH-CAM's gap can be far too wide: by 1 to 3 eV in the monoxides from MnO to NiO (Liu et al., 2020, J. Phys.: Condens. Matter 32, 015502). In our tests it is 0.7 eV too wide in TiO₂, whose shell is empty, and in LiCoO₂, whose cobalt has no moment, it is 6.5 eV where HSE06 gives 4.2.", "The study in r²SCAN has these doubts. At a charge of −1, but for the move of the conduction-band bottom to HSE06's, electrons are bound hardly more deeply than in the perfect crystal, if at all, and may lie on the host. So that charge isn't counted. The closed shell at a charge of 0 came out unstable beside a stable open one, from whose structure it wasn't started. So a lower form or spin of it may have been missed, and its energy and levels aren't settled. Whether a charge more negative than 0 is stable isn't known, since that turns on an energy that this method can't give. The hybrid ran only on its structures, so a level beside a charge of 0 and −1 isn't settled here either.", "As the Fermi level rises through the gap, the defect's charge seems to go from +2 to +1, then −1. (+2/+1) lies 1.90 eV above the valence-band top and 2.92 eV below the conduction-band bottom. (+1/−1) isn't settled, and came out 4.19 eV above the valence-band top and 0.63 eV below the conduction-band bottom. It takes more than one electron at once (negative U), and there the charge 0 lies 0.44 eV higher.", "Counting from the valence-band top, the study from r²SCAN's energies, in HSE06's gap of 3.4 eV, has (+2/+1) at 1.78 eV; (+1/−1) at 2.85 eV. That puts (+2/+1) 1.57 eV and (+1/−1) 0.51 eV below HSE06's conduction-band bottom. Not all of that study's levels are settled.", "At a charge of +2, one O atom nearby moves 1.2 Å, to lie between two empty sites, and then has 1 Mo at 1.67 Å, while one other O atom moves 1.1 Å towards the site. At a charge of +1, with one unpaired electron and 79% of the atoms' spin on one Mo, its nearest Mo (at first 1.74 Å away) moves about 0.35 Å outwards. At a charge of −1, with one unpaired electron and 74% of the atoms' spin on one Mo, one Ag atom nearby moves 1.4 Å towards the site, and then has 1 O at 2.36 Å, 1 Ag at 2.65 Å and 1 Mo at 2.70 Å.", "At a charge of +2, DD-RSH-CAM leaves a force of 2.5 eV/Å, net of any in the perfect cell, on an atom, so that state might gain up to some tenths of an eV by relaxing."]}, "run_times": {"this_property": ["Our DFT code, r²SCAN DFPT permittivity and Born charges with their ground state (72 atoms, 20 k-points, further k-points of its own for the field's response): 5.1 min on 16 vCPUs (Intel Xeon).", "Our DFT code, RPA@r²SCAN dielectric matrix at one q-point with its ground state (72 atoms, 2 k-points, 3,815 empty bands, 100 eV screening cutoff): 13 min on 16 vCPUs (Intel Xeon).", "Our DFT code, DD-RSH-CAM single point (72 atoms, 6 k-points): 4.5 min on 32 vCPUs (Intel Xeon).", "Our DFT code, DD-RSH-CAM's screened stand-in single point with band energies (72 atoms, 6 k-points, bands at 1 k-point): 7.2 min on 32 vCPUs (Intel Xeon).", "Our DFT code, r²SCAN single point (72 atoms, 12 k-points): 20 s on 16 vCPUs (Intel Xeon).", "Our DFT code, HSE06 single point with band energies (72 atoms, 6 k-points, bands at 1 k-point): 4.4 min on 32 vCPUs (Intel Xeon).", "Our DFT code, r²SCAN single point with band energies (72 atoms, 24 k-points, bands at 4 k-points): 16 s on 16 vCPUs (AMD EPYC).", "Our DFT code, r²SCAN DFPT Γ-point phonons, permittivity and Born charges with their ground state (72 atoms, 20 k-points, further k-points of its own for the field's response): 19 min on 16 vCPUs (Intel Xeon).", "pydefect, finite-size charge corrections, 18 runs: 2 to 3 s each on 4 vCPUs, summing to 43 s.", "Its runs, timed or not, include those on the perfect crystal, and the semilocal search for the defect's structures."]}}